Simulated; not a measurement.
{"formula": "ZrGeAs", "space_group": "P4/nmm", "property": "relaxed structure and formation energy", "method": {"name": "r²SCAN", "program": "dft", "known_error": "On compounds other than oxides and halides in our tests, it missed measured formation enthalpies by 0.06 eV per atom and volumes by 1.6% on average. Its competing phases and elements may have used any of our builds. Put on one zero, their energies agreed within 0.13 meV per atom in nine of ten, but about one magnetic run in fifty ended in another state."}, "notes": ["A learned potential took the relaxation's first steps, and DFT finished it. No distortion of lower symmetry was looked for, except any that an order of spins or orbitals brings, so the crystal may be unstable against one.", "The hull is built from a list of measured and predicted phases of these elements, in the same method. Most of those were relaxed by a learned potential and then loosely by DFT, which in a few left the potential's cell as it was.", "In our tests the cohesive energies of 22 transition metals missed by 0.4 eV per atom on average, and a compound carries its elements' errors in proportion.", "The states at the Fermi level are averaged over about 0.1 eV.", "The formation energy is relative to ω-Zr (lower in r²SCAN than its usual form), diamond Ge and black As (not its usual form)."], "caution": "Some of these results are doubtful; see the notes after them.", "structure": {"origin_choice": 2, "cell": {"a": 3.687, "c": 8.354}, "sites": [["Zr", "2c", 0.25, 0.25, 0.2704], ["Ge", "2a", 0.75, 0.25, 0], ["As", "2c", 0.25, 0.25, 0.6181]], "relaxed_in": "r²SCAN", "before_relaxation": {"source": "a calculated one from the Alexandria database", "space_group": "P4/nmm", "origin_choice": 2, "cell": {"a": 3.704, "c": 8.378}, "sites": [["Zr", "2c", 0.25, 0.25, 0.2684], ["Ge", "2a", 0.75, 0.25, 0], ["As", "2c", 0.25, 0.25, 0.6144]]}}, "values": {"formation_energy_eV_per_atom": -0.815, "energy_above_hull_meV_per_atom": 73, "cohesive_energy_eV_per_atom": 4.96, "band_gap_eV": 0.0, "states_at_fermi_level_per_eV_per_atom": 0.3, "unenhanced_sommerfeld_coefficient_mJ_per_K2_per_mol_of_atoms": 0.72, "density_g_per_cm3": 6.98, "volume_Å3_per_atom": 18.93, "magnetic_order": "none", "dimensions_of_bonding": 3, "is_polar": false, "nearest_neighbours_Å": {"Ge–Ge": 2.61, "Zr–As": 2.77}, "neighbours": {"Zr": "5 As (4 at 2.77 and 1 at 2.90 Å), 4 Ge at 2.92 Å and 4 Zr at 3.69 Å", "Ge": "4 Ge at 2.61 Å and 4 Zr at 2.92 Å", "As": "5 Zr (4 at 2.77 and 1 at 2.90 Å) [AsZr₅ square pyramid]"}, "lowest_mixture_of_other_formulas": [{"formula": "ZrAs", "space_group": "P6_3/mmc", "share_of_atoms": 0.667, "formation_energy_eV_per_atom": -1.332, "structure_is_from": "the Materials Project"}, {"formula": "Ge", "share_of_atoms": 0.333}], "energy_above_that_mixture_meV_per_atom": 73}, "notes_on_the_results": {"notes": ["Through its 5 As, Zr shares edges with 8 Zr, and corners with 4 Zr (Zr–As–Zr 141°). That count leaves out Ge.", "Learned potentials relaxed some other structures of this formula and put them higher, and DFT didn't calculate them, so one may still be lower. The nearest is in space group Pnma, and is estimated to lie about 25 meV per atom higher.", "The relaxed crystal is itself among the listed phases, one built by analogy with a form of ZrGeSb.", "No lower state came from starting with parallel spins."]}, "run_times": {"relaxation_and_ground_state": ["The learned potential PET-MAD, first guess at the structure, which DFT may not use (6 atoms): 12 s on 4 vCPUs (AMD EPYC).", "r²SCAN single point, 5 runs (6 atoms): from 6 s (768 k-points) to 12 s (294 k-points, spin-polarised, light settings) on 4 vCPUs, summing to 43 s.", "r²SCAN relaxation (6 atoms, 300 k-points, 6 steps): 8 s on 4 vCPUs (AMD EPYC).", "r²SCAN relaxation (6 atoms, 768 k-points, 4 steps): 8 s on 16 vCPUs (Intel Xeon).", "r²SCAN single point with band energies (6 atoms, 384 k-points, bands at 198 k-points): 14 s on 4 vCPUs (Intel Xeon).", "Together these used 7.3 vCPU-minutes."]}}